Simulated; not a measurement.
{"formula": "ZnGeSb2", "space_group": "I-42d", "property": "orbital make-up of the electronic states", "method": {"name": "r²SCAN+rVV10, with Löwdin's projections of the states", "program": "our DFT code", "known_error": "In our tests on 61 crystals, our DFT code and VASP agreed within 0.05 eV on a centre and 1 point on a share nine times in ten, but another choice of orbitals often changes a share by 10 to 60% of itself, and typically moves a centre by 0.1 eV, or by 0.3 for an early metal's d and 0.7 for a metal's p."}, "notes": ["Our DFT code projects the states on free atoms' orbitals, made orthogonal by Löwdin's method, and our own script averages over energy, so counts and shares are approximate.", "A shell's centre is the mean energy of the middle 80% of its filled states, over all its element's atoms, and its marks are the means around their 10% and 90% points. Its count includes its share of the bonds, so a formally empty shell has one too.", "In our tests against measurement (in arXiv:1505.05245 and arXiv:2007.11150), r²SCAN put the d states of Zn and Cd 1.6 to 3.2 eV too high.", "Energies are from the valence-band top, and states are counted down to −17 eV. A shell may have gaps between its marks, so its centre is a mean and needn't be a level. Weight in a distant band can pull a mark far out, and the centre too.", "The shares of the highest filled and the lowest empty state are means over any states that are degenerate with them. Those within 0.3 eV can differ, since a flatter band nearby can outweigh that state.", "The rest of the states lies in shells that aren't named, such as most elements' outer s, or in no orbital, as between the atoms. Most metals' empty p shells aren't projected on, so their neighbours' counts and shares take in part of that weight.", "These states are calculated without spin–orbit coupling, which would split Sb 5p, and could mix or swap the make-up of the band edges.", "The remaining notes are on the crystal's structure and ground state.", "With spin–orbit coupling a gap in r²SCAN+rVV10 is usually too narrow, so it needn't be nearer the real one than the gap without."], "caution": "The crystal's structure or ground state is in some doubt; see the notes after the results.", "structure": {"cell": {"a": 6.092, "c": 12.095}, "sites": [["Zn", "4a", 0, 0, 0], ["Ge", "4b", 0, 0, 0.5], ["Sb", "8d", 0.2453, 0.25, 0.125]], "relaxed_in": "r²SCAN+rVV10", "starting_structure": "a calculated one, made by putting other elements into a structure from the Materials Project or the Crystallography Open Database and relaxing it with the learned potential PET-OMat"}, "values": {"filled_shells": {"Zn 3d": {"electrons_per_atom": 10.0, "centre_eV": -7.49, "lower_mark_eV": -7.8, "upper_mark_eV": -7.2}, "Ge 4s": {"electrons_per_atom": 1.4, "centre_eV": -9.51, "lower_mark_eV": -12.0, "upper_mark_eV": -5.7}, "Ge 4p": {"electrons_per_atom": 2.6, "centre_eV": null, "lower_mark_eV": null, "upper_mark_eV": -1.8}, "Sb 5s": {"electrons_per_atom": 1.7, "centre_eV": -9.67, "lower_mark_eV": -11.8, "upper_mark_eV": -4.7}, "Sb 5p": {"electrons_per_atom": 3.7, "centre_eV": -3.04, "lower_mark_eV": -6.9, "upper_mark_eV": -1.1}}, "shares_within_0.3_eV_of_the_valence_band_top_percent": {"Sb 5p": 79, "Ge 4p": 11, "Zn 3d": 2, "Sb 5s": 1, "the rest": 7}, "shares_within_0.3_eV_of_the_conduction_band_bottom_percent": {"Sb 5p": 44, "Ge 4s": 22, "Sb 5s": 12, "Ge 4p": 7, "the rest": 14}, "shares_of_the_highest_filled_state_percent": {"Sb 5p": 82, "Ge 4p": 10, "Zn 3d": 2, "the rest": 5}, "shares_of_the_lowest_empty_state_percent": {"Sb 5s": 32, "Ge 4s": 27, "Sb 5p": 22, "the rest": 20}}, "ground_state": {"method": "r²SCAN+rVV10", "program": "our DFT code", "energy_above_hull_meV_per_atom": 15, "magnetic_order": "none"}, "notes_on_the_results": {"notes": ["Part of Ge 4p lies far down, among the s bands, which pull its lower mark down to −9.9 eV, and can pull its centre too, which comes out at −4.23 eV, so neither is given as a value.", "The remaining notes are on the crystal's structure and ground state.", "In r²SCAN+rVV10, a gap as narrow as this crystal's is often half the real one, or less."]}, "run_times": {"this_property": ["Our DFT code, r²SCAN+rVV10 single point with density of states (8 atoms, 6×6×6 k-mesh, 10×10×10 k-mesh for the density of states): 34 s on 16 vCPUs (Intel Xeon)."]}}